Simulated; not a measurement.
{"subject": "Segregation of P to the coincidence interface of Rh(111) with Si-terminated 3C-SiC(111)", "series": ["Guests at the coincidence interface of Rh(111) with Si-terminated 3C-SiC(111), in which the guest changes", "P at the interfaces of Rh (fcc), in which the other material or the faces that meet changes"], "method": "Plane-wave PAW r²SCAN, at a cutoff of 450 eV, with no spin–orbit coupling, zero-point energy or entropy. The periodic cell has 156 sites and one guest for every 0.75 nm² of the interface, 9.3 Å from its images. Its size is fixed, and its second interface, whose atoms are held, is 15.2 Å away across the Rh. The learned potential PET-MAD proposed forms at the interface from 49 starts. r²SCAN relaxed 6 of those forms, mostly the likeliest to be lowest. The perfect crystal, in a cell of 108 sites, was searched likewise. The starts had the guest both on sites and in holes, and an atom that it replaces goes to the perfect crystal. A guest beside a vacancy wasn't tried, and a large one may lie lower there. Nor was it tried on the sites of the SiC or inside that, where it may lie lower. Relaxations ran to 0.015 eV/Å, looser than the program's default, on 6 k-points with a Gaussian smearing of 0.25 eV. Each energy is a single point on 33 k-points, at a smearing of 0.15 eV, with a search for lower electronic states, extrapolated to no smearing. In those the program solves a few k-points and interpolates to the rest, which isn't its default, and the search's trials take a coarser mesh. The other cells' meshes are about as dense. The other methods are such single points on r²SCAN's lowest structures, scaled to their own volume of Rh: PBEsol (390 eV, lengths × 0.9943) and RPBE (390 eV, lengths × 1.0142). Neighbours are an element's atoms up to 1.25 times as far as its nearest. A segregation energy is a form's energy less that of the guest's lowest form in the perfect crystal, so a negative one means that the interface binds it. Whether the guest would dissolve or precipitate isn't tested.", "known_errors": "In our tests on 6 cases at interfaces, twice the area moved the lowest segregation energy by 0.04 eV on average (8% of the mean size, and at most 0.11 eV), and the change in the work of separation by 0.07 eV on average (8% of the mean size, and at most 0.18 eV). Harder searches on other potentials found a form over 0.05 eV lower, in the bulk or at the interface, in none of 20 random cases, and on the faces in 4 of 20. None of those tests had a compound wire or SiO2. ", "lab_check": "Too few measurements could be compared to pass or fail our segregation energies at interfaces. Against the only one, a loosely measured enthalpy at Al's interface with Al₂O₃, r²SCAN bound the guest too weakly, by 57% of the measured size.", "clean_interface": {"method": "r²SCAN", "surface_cells_of_wire_and_partner": [4, 3], "angle_between_their_shortest_lattice_vectors_deg": 30.0, "wire_strain_percent": 0, "partner_principal_strains_percent": [0.7, 0.7], "wire_thickness_A": 15.2, "partner_thickness_A": 10.2, "wire_atoms_in_a_full_layer": 12, "wire_atoms_added_at_the_interface": 0, "wires_outer_layers": [{"atoms": 12, "spacing_from_the_partners_first_layer_A": 2.18}], "pairs_across_the_interface": {"Rh-C": {"shortest_A": 2.6, "within_2.62_A": {"pairs_per_nm2": 4.0, "mean_A": 2.6}}, "Rh-Si": {"shortest_A": 2.37, "within_3.04_A": {"pairs_per_nm2": 24.0, "mean_A": 2.56}}}, "work_of_separation_J_m2": 4.39, "work_of_parting_one_layer_within_the_wire_J_m2": 3.78, "found_by": "learned potentials' searches over translations and the number of the wire's atoms, with the lowest forms relaxed in r²SCAN. The orientation and termination were chosen, and the interface was kept sharp."}, "in_the_perfect_crystal": [{"form": "in place of Rh", "r²SCAN": {"site_without_the_guest": {"neighbours": "12 Rh at a mean 2.69 Å", "Voronoi_volume_A3": 13.7}, "guest_to_neighbours_A": {"Rh": [2.5, 2.52, 2.52, 2.54, 2.65, 2.65, 2.69, 2.69, 2.81, 2.82, 2.83, 2.85]}, "guest_Voronoi_volume_A3": 13.4, "largest_move_of_the_host_A": 0.03, "guest_Bader_charge_e": -0.08, "guest_Hirshfeld_moment_muB": 0.0}, "PBEsol": {"guest_Hirshfeld_moment_muB": 0.0}, "RPBE": {"guest_Hirshfeld_moment_muB": 0.0}}, {"form": "interstitial", "r²SCAN": {"nearest_site_of_the_clean_cell_A": 1.9, "guest_to_neighbours_A": {"Rh": [2.15, 2.15, 2.15, 2.15, 2.15, 2.15]}, "guest_Voronoi_volume_A3": 9.9, "largest_move_of_the_host_A": 0.25, "guest_Bader_charge_e": 0.57, "guest_Hirshfeld_moment_muB": 0.0, "above_the_lowest_eV": 1.03}}], "at_the_interface": [{"form": "in place of Rh, 1.0 Å from the plane", "such_places_per_nm2": 4.0, "r²SCAN": {"site_without_the_guest": {"neighbours": "1 C at a mean 2.60 Å, 9 Rh at a mean 2.72 Å and 3 Si at a mean 2.76 Å", "Voronoi_volume_A3": 14.1}, "guest_off_that_site_A": 0.57, "guest_to_neighbours_A": {"Rh": [2.4, 2.4, 2.4, 2.48, 2.48, 2.48, 2.79, 2.79, 2.79], "C": [3.25], "Si": [3.25, 3.26, 3.26]}, "guest_Voronoi_volume_A3": 13.5, "largest_move_of_the_host_A": 0.24, "guest_Bader_charge_e": -0.01, "guest_Hirshfeld_moment_muB": 0.0, "segregation_energy_eV": -0.68}, "PBEsol": {"guest_Hirshfeld_moment_muB": 0.0}, "RPBE": {"guest_Hirshfeld_moment_muB": 0.0}}, {"form": "in place of Rh, 1.1 Å from the plane (the roomiest site)", "such_places_per_nm2": 11.99, "r²SCAN": {"site_without_the_guest": {"neighbours": "1 Si at a mean 2.37 Å and 9 Rh at a mean 2.68 Å", "Voronoi_volume_A3": 14.1}, "guest_off_that_site_A": 0.4, "guest_to_neighbours_A": {"Rh": [2.36, 2.36, 2.41, 2.44, 2.53, 2.71, 2.72, 2.74, 2.9], "Si": [2.91, 3.46, 3.53]}, "guest_Voronoi_volume_A3": 13.6, "largest_move_of_the_host_A": 0.51, "guest_Bader_charge_e": -0.07, "guest_Hirshfeld_moment_muB": 0.0, "segregation_energy_eV": -0.44}}, {"form": "in place of Rh, 2.7 Å from the plane", "such_places_per_nm2": 11.99, "r²SCAN": {"site_without_the_guest": {"neighbours": "12 Rh at a mean 2.69 Å", "Voronoi_volume_A3": 13.8}, "guest_off_that_site_A": 0.66, "guest_to_neighbours_A": {"Rh": [2.33, 2.33, 2.34, 2.44, 2.45, 2.55]}, "guest_Voronoi_volume_A3": 13.5, "largest_move_of_the_host_A": 0.2, "guest_Bader_charge_e": 0.04, "guest_Hirshfeld_moment_muB": 0.0, "segregation_energy_eV": -0.36}}, {"form": "in place of Rh, 3.3 Å from the plane (the tightest site)", "such_places_per_nm2": 4.0, "r²SCAN": {"site_without_the_guest": {"neighbours": "12 Rh at a mean 2.68 Å", "Voronoi_volume_A3": 13.6}, "guest_off_that_site_A": 0.46, "guest_to_neighbours_A": {"Rh": [2.36, 2.43, 2.47, 2.48, 2.52, 2.63, 2.77, 2.86, 2.89, 2.91, 2.95]}, "guest_Voronoi_volume_A3": 13.4, "largest_move_of_the_host_A": 0.13, "guest_Bader_charge_e": -0.02, "guest_Hirshfeld_moment_muB": 0.0, "segregation_energy_eV": -0.17}}, {"form": "interstitial, 2.1 Å from the plane", "such_places_per_nm2": 11.99, "r²SCAN": {"nearest_site_of_the_clean_cell_A": 1.75, "guest_to_neighbours_A": {"Rh": [2.12, 2.15, 2.16, 2.17, 2.22, 2.29]}, "guest_Voronoi_volume_A3": 10.4, "largest_move_of_the_host_A": 0.52, "guest_Bader_charge_e": 0.44, "guest_Hirshfeld_moment_muB": 0.0, "segregation_energy_eV": 0.17}}, {"form": "interstitial, 2.1 Å from the plane", "such_places_per_nm2": 4.0, "r²SCAN": {"nearest_site_of_the_clean_cell_A": 1.85, "guest_to_neighbours_A": {"Rh": [2.15, 2.16, 2.16, 2.17, 2.17, 2.17]}, "guest_Voronoi_volume_A3": 10.1, "largest_move_of_the_host_A": 0.33, "guest_Bader_charge_e": 0.53, "guest_Hirshfeld_moment_muB": 0.0, "segregation_energy_eV": 0.31}}], "lowest_form": {"segregation_energy_eV": {"r²SCAN": -0.68, "PBEsol": -0.42, "RPBE": -0.62}, "agreement": "The methods agree on the sign. In r²SCAN, PBEsol and RPBE the interface binds the guest. They span 0.26 eV, or 38% of the largest."}, "cohesion": {"method": "The cell is parted between its two materials by 13 Å of vacuum, with a dipole correction, and relaxed. The change in the work of separation is the guest's energy on the faces less that in its lowest form at the interface (Rice and Wang's measure), so a positive one strengthens it and a negative one embrittles it. This is ideal brittle parting, with no plasticity, and it matters only as far as the guest gathers there. r²SCAN relaxed 5 of the potential's forms on the faces. The two materials stay joined at the cell's second interface.", "lab_check": "This sort missed its lab check, of the sign of a guest's effect on adhesion. With the guest in the lowest form that counted on either face, r²SCAN (in some cases r²SCAN+rVV10) had the right sign in 12 of 13 cases where it lowers a measured adhesion, and in 6 of 11 where it raises one (3 of 11 before we found values on oxides' faces unsound, and stopped counting them). With the guest kept on the wire's face those were 9 of 13 and 9 of 11. Most of the measurements are loose, and a bare face can be far more reactive than a real one.", "doubts": ["Some of these results are doubtful; see the notes after them."], "with_the_guest_on_the_face_of_the_wire": {"form": "added, 1.6 Å beyond the outermost plane of the face of Rh", "r²SCAN": {"guest_to_neighbours_A": {"Rh": [2.23, 2.23, 2.23]}, "largest_move_of_the_host_A": 0.12, "guest_Bader_charge_e": 0.15, "guest_Hirshfeld_moment_muB": 0.01, "change_in_work_function_eV": 0.06, "segregation_energy_eV": -1.83}, "PBEsol": {"guest_Hirshfeld_moment_muB": 0.0}, "RPBE": {"guest_Hirshfeld_moment_muB": 0.0}, "change_in_work_of_separation_eV_per_guest": {"r²SCAN": -1.16, "PBEsol": -1.25, "RPBE": -1.13}, "at_this_coverage": {"r²SCAN": {"J_m2": -0.25, "percent_of_the_clean_work": -5.6}}, "agreement": "The methods agree on the sign. In r²SCAN, PBEsol and RPBE it lowers the work of separation of the interface. They span 0.12 eV, or 10% of the largest."}, "with_the_guest_on_the_face_of_the_other_material": {"form": "added, 1.8 Å beyond the outermost plane of the face of SiC", "r²SCAN": {"guest_to_neighbours_A": {"Si": [2.38, 2.38, 2.38], "C": [3.04, 3.05, 3.05]}, "largest_move_of_the_host_A": 0.15, "guest_Bader_charge_e": -1.09, "guest_Hirshfeld_moment_muB": 0.04, "change_in_work_function_eV": 0.06}, "PBEsol": {"guest_Hirshfeld_moment_muB": 0.06}, "RPBE": {"guest_Hirshfeld_moment_muB": 0.04}, "change_in_work_of_separation_eV_per_guest": {"PBEsol": -1.43}, "at_this_coverage": {"r²SCAN": {"J_m2": -0.21, "percent_of_the_clean_work": -4.9}}}, "notes_on_the_results": {"doubts": ["In r²SCAN, PBEsol and RPBE, on the faces, the cell without the guest is magnetic, and the guest can change its moments.", "The clean Rh parts more easily within itself, so this isn't where the joint would break, and its own atoms may also gain by staying on the other face."]}}, "structure": {"about": "The lowest form at the interface, relaxed in r²SCAN, in Å, from the guest outwards. The interface is normal to z.", "cell": [[8.062, 4.654, 0.0], [-8.062, 4.654, 0.0], [0.0, 0.0, 25.422]], "atoms": "P 0.00 0.00 0.00; Rh -1.36 0.77 -1.83; Rh 1.34 0.79 -1.83; Rh 0.01 -1.56 -1.83; Rh -1.24 -2.10 0.44; Rh -1.20 2.12 0.44; Rh 2.44 -0.02 0.44; Rh 1.38 -2.40 0.40; Rh 1.39 2.39 0.40; Rh -2.76 0.01 0.40; C 0.00 0.00 3.25; Si -0.92 1.58 2.69; Si 1.83 0.00 2.69; Si -0.91 -1.59 2.69; Rh 2.70 -1.55 -1.80; Rh -0.01 3.12 -1.80; Rh -2.70 -1.56 -1.80; Rh 0.01 1.56 -3.99; Rh -1.35 -0.77 -3.99; Rh 1.34 -0.78 -3.99; Si 1.77 3.06 2.64; Si -3.53 0.00 2.64; Si 1.77 -3.06 2.64; Rh 4.03 0.76 -1.73; Rh -4.05 0.78 -1.78; C 0.00 3.10 3.34; C -2.69 1.55 3.34; C 2.69 1.55 3.34; C -2.69 -1.55 3.34; C 2.69 -1.56 3.34; C 0.00 -3.11 3.34; Rh 4.04 -2.29 0.41; Rh 4.06 2.30 0.41; Rh 2.71 1.56 -3.98; Rh -2.71 1.56 -3.98; Rh 0.00 -3.13 -3.98; Si 0.00 0.00 5.16; Rh -5.37 0.00 0.51; Rh 5.37 0.00 0.60; Si 4.45 1.60 2.63; Si 4.45 -1.61 2.63; Rh 4.03 -0.76 -3.95; Rh -4.03 -0.78 -3.97; Rh -5.36 -1.54 -1.78; Rh 5.39 -1.54 -1.73; Si 0.00 3.10 5.21; Si -2.69 1.54 5.21; Si 2.69 1.55 5.21; Si -2.69 -1.55 5.21; Si 2.69 -1.56 5.21; Si 0.00 -3.11 5.21; C 0.89 1.54 5.81; C -1.78 0.00 5.81; C 0.89 -1.55 5.81; Rh 0.00 0.00 -6.16; C 5.37 0.00 3.17; C -5.37 0.00 3.19; Rh 1.34 2.32 -6.16; Rh -1.35 2.33 -6.16; Rh 2.69 0.00 -6.16; Rh -1.35 -2.33 -6.16; Rh -2.68 0.00 -6.16; Rh 1.34 -2.33 -6.16; C -1.80 3.11 5.80; C 3.60 0.00 5.80; C -1.80 -3.12 5.80; Rh 5.38 1.54 -3.96; Rh -5.37 1.55 -3.97; Rh 6.70 0.78 -1.73; Rh -6.71 0.76 -1.78; Si 5.37 0.00 5.14; Si -5.37 0.00 5.15; C -4.49 1.53 5.81; C -4.48 -1.54 5.81; Si 7.22 -0.01 2.63; Rh 0.00 4.65 -6.16; Rh -4.03 2.32 -6.16; Rh 4.03 2.33 -6.16; Rh 6.71 -0.78 -3.95; Rh -6.72 -0.78 -3.97; Si 0.89 1.54 7.70; Si -1.78 0.00 7.70; Si 0.89 -1.55 7.70; Rh 8.02 -0.01 0.41; Rh 5.37 0.00 -6.15; Rh -5.37 0.00 -6.16; Si -1.80 3.11 7.69; Si 3.59 0.00 7.69; Si -1.80 -3.12 7.69; C -0.90 1.56 8.31; C 1.81 -0.01 8.31; Rh -1.34 0.77 -8.36; Rh 1.35 0.77 -8.36; C -0.90 -1.57 8.31; Rh 0.00 -1.56 -8.36; Rh 0.00 3.10 -8.33; Rh -2.69 -1.56 -8.33; Rh 2.69 -1.56 -8.33; Si -4.48 1.54 7.70; Si -4.48 -1.55 7.70; C 1.78 3.09 8.31; C -3.57 -0.01 8.31; C 1.79 -3.10 8.31; C -7.15 0.00 5.81; Rh -4.03 0.78 -8.36; Rh 2.69 3.10 -8.36; Rh -2.69 3.10 -8.36; Rh 4.03 0.77 -8.36; C 4.47 1.56 8.31; C 4.47 -1.57 8.31; Si -0.89 1.54 10.21; Si 1.79 -0.01 10.21; Si -0.89 -1.55 10.21; Si -7.16 -0.01 7.70; Rh 0.00 1.56 -10.52; Rh -1.35 -0.79 -10.52; Rh 1.36 -0.78 -10.52; C 0.00 -0.01 10.70; Rh 6.72 0.77 -8.36; Rh -6.72 0.77 -8.36; Si 1.79 3.10 10.21; Si -3.59 -0.01 10.21; Si 1.80 -3.11 10.21; C 7.18 -0.01 8.31; Rh -2.69 1.55 -10.58; Rh 2.69 1.55 -10.58; Rh 0.00 -3.11 -10.58; Si 4.48 1.54 10.21; Si 4.48 -1.55 10.21; C -2.69 1.55 10.83; C 2.69 1.55 10.83; C 0.00 -3.11 10.83; C 0.00 3.10 10.85; C -2.69 -1.56 10.85; C 2.69 -1.56 10.85; Rh 1.33 3.86 -10.52; Rh -4.02 -0.78 -10.52; Rh -1.33 3.87 -10.52; Rh 2.68 -3.09 -10.52; Rh 4.02 -0.79 -10.52; Rh -2.69 -3.09 -10.52; C -5.37 -0.01 10.70; C 5.38 -0.01 10.70; Si 7.16 -0.01 10.21; Rh 0.00 -0.01 -12.66; Rh -1.35 2.31 12.69; Rh 2.68 0.01 12.69; Rh -1.33 -2.33 12.69; Rh 1.36 2.32 12.69; Rh -2.70 0.01 12.69; Rh 1.34 -2.35 12.69; Rh -4.02 2.32 12.69; Rh 4.03 2.31 12.69; Rh -0.01 -4.65 12.69; Rh -5.37 -0.01 -12.66; Rh 5.38 -0.01 -12.66"}, "run_times": ["relaxations with the learned potential PET-MAD, which propose the guest's sites, 3 runs (108 to 156 atoms): 115 to 485 s each on 16 vCPUs (AMD EPYC).", "r²SCAN relaxation, 13 runs (108 to 157 atoms): 100 to 675 s each on 8 vCPUs (AMD EPYC, Intel Xeon).", "r²SCAN single point, with a search for lower electronic states, in the DFT code, 11 runs (108 to 157 atoms): 33 to 193 s each on one H200.", "r²SCAN single point, with a search for lower electronic states, in the DFT code (109 atoms): 35 s on one H100.", "PBEsol stresses of the perfect crystal, for its lattice, in the DFT code (1 atoms): 6 s on 16 vCPUs (AMD EPYC).", "PBEsol single point, with a search for lower electronic states, in the DFT code, 7 runs (108 to 157 atoms): 19 to 63 s each on one H200.", "RPBE stresses of the perfect crystal, for its lattice, in the DFT code (1 atoms): 5 s on 16 vCPUs (AMD EPYC).", "RPBE single point, with a search for lower electronic states, in the DFT code, 7 runs (108 to 157 atoms): 19 to 71 s each on one H200.", "r²SCAN single point, with a search for lower electronic states, in the DFT code, 2 runs (156 atoms): 958 to 1,013 s each on 16 vCPUs (AMD EPYC).", "r²SCAN relaxation, 5 runs (156 to 157 atoms): 32 to 42 s each on one H200.", "r²SCAN relaxation, 2 runs (157 atoms): 1,551 to 3,205 s each on 16 vCPUs (AMD EPYC, Intel Xeon).", "r²SCAN single point, with a search for lower electronic states, in the DFT code (157 atoms): 883 s on 32 vCPUs (AMD EPYC).", "PBEsol single point, with a search for lower electronic states, in the DFT code (157 atoms): 597 s on 32 vCPUs (AMD EPYC).", "RPBE single point, with a search for lower electronic states, in the DFT code (157 atoms): 1,444 s on 32 vCPUs (Intel Xeon)."]}